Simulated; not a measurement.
{"formula": "K2ZnPt2O6", "space_group": "C2/m", "property": "band gap", "method": {"name": "HSE06, without phonons or spin–orbit coupling, but for the values that name the coupling", "program": "dft", "known_error": "We have no test on such crystals, and in our tests on nine compounds of Pd, Pt or Ir without moments, none an oxide, fluoride or chloride, HSE06 missed the measured gap by 0.3 eV on average, either way."}, "notes": ["If this gap lies between the filled and the empty d levels of Pt, excitations within that shell can absorb light far below it.", "HSE06's band edges were sought on its k-mesh, at points where the ground state's bands lie at or near their edges, and where its own levels pointed to a narrower gap. So a place that symmetry doesn't fix is usually taken from those bands, and is only rough.", "The change that spin–orbit coupling makes to the gap is from HSE06 made self-consistent with it.", "Coordinates of k are in the reciprocal axes of the conventional cell."], "structure": {"cell": {"a": 5.391, "b": 9.413, "c": 6.248, "beta": 106.1}, "sites": [["K", "4g", 0, 0.1636, 0], ["Zn", "2c", 0, 0, 0.5], ["Pt", "4h", 0, 0.334, 0.5], ["O", "4i", 0.2899, 0, 0.332], ["O", "8j", 0.2248, 0.1726, 0.6673]], "relaxed_in": "r²SCAN", "starting_structure": "a calculated one from the Alexandria database"}, "values": {"band_gap_eV": 3.68, "gap_type": "indirect", "valence_top_at": "zone-boundary point k = (0, 1, 0)", "conduction_bottom_at": "near k = (0.7, 0, −0.29)", "least_direct_gap_eV": 3.79, "least_direct_gap_at": "near k = (0.27, 1, 0.26)", "band_gap_with_spin_orbit_eV": 3.62, "least_direct_gap_with_spin_orbit_eV": 3.78}, "ground_state": {"method": "r²SCAN", "program": "dft", "energy_above_hull_meV_per_atom": 0, "band_gap_eV": 2.4, "band_gap_with_spin_orbit_eV": 2.3, "magnetic_order": "none"}, "run_times": {"this_property": ["HSE06 single point with band energies, 2 runs (11 atoms): 10 s (3×3×3 k-mesh, bands at 4 k-points) and 13 s (80 k-points, bands at 8 k-points) on 16 vCPUs (AMD EPYC).", "HSE06+SOC single point with band energies (11 atoms, 3×3×3 k-mesh, bands at 4 k-points): 92 s on 16 vCPUs (Intel Xeon).", "Together these used 31 vCPU-minutes."]}}